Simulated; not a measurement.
{"formula": "MoS1.771Se0.229", "space_group": "R3m", "property": "random alloy", "of": {"alloy": "Mo(S1-xSex)2", "x": 0.114}, "method": {"name": "r²SCAN+rVV10 on a special quasirandom cell of 105 atoms, at 0 K and without the entropy of mixing; the gap is HSE06's without spin–orbit coupling, self-consistent on one k-point, plus what a dense mesh adds in the end members, and with degenerate band edges averaged", "program": "The DFT code, and icet 4.0 for the arrangement", "known_error": "In our tests on 150 semiconductors to which it gave 1 to 4 eV, HSE06 missed the measured gap by 0.3 eV on average, and was up to about 1 eV too narrow in ionic ones; in 15 alloys, mostly of tetrahedral semiconductors, its bowing was 0.2 eV off on average."}, "notes": ["A point with no name holds a band edge of an end member, and in the alloy may lie on a valley's slope.", "The distances are means over each shared site's 3 nearest atoms.", "Se is spread evenly over 2 kinds of site, though real atoms may prefer one.", "The formation energy is relative to bcc Mo, trigonal Se and orthorhombic S₈.", "Our list of phases has no other structure of this formula, so none was compared.", "Coordinates of k are in the reciprocal axes of the conventional cell."], "structure": {"cell": {"a": 3.189, "c": 18.756}, "sites": [["Mo", "3a", 0, 0, 0], [{"S": 0.886, "Se": 0.114}, "3a", 0, 0, 0.2498], [{"S": 0.886, "Se": 0.114}, "3a", 0, 0, 0.4169]], "relaxed_in": "r²SCAN+rVV10", "starting_structure": "one between the relaxed MoS2 and MoSe2, both begun in the structure of MoS2, which is a measured one from the Crystallography Open Database"}, "values": {"band_gap_eV": 1.44, "band_gap_with_spin_orbit_eV": 1.43, "gap_type": "indirect", "valence_top_at": "zone-boundary point k = (0, 0, 1.5)", "conduction_bottom_at": "near k = (0.33, 0.33, 0)", "least_direct_gap_at_the_points_calculated_eV": 2.11, "gaps_to_the_conduction_edge_at_other_points_eV": {"near k = (0.33, 0.34, 0.5)": 1.45, "near k = (0.18, 0.18, 0)": 1.49}, "bowing_at_this_x_eV": -0.08, "end_members_gaps_in_this_structure_eV": {"MoS2": 1.42, "MoSe2": 1.41}, "mixing_energy_meV_per_atom": 0.7, "interaction_parameter_eV_per_shared_site": 0.011, "formation_energy_eV_per_atom": -0.963, "density_g_per_cm3": 5.15, "volume_Å3_per_atom": 18.36, "volume_above_vegards_law_percent": 0.2, "mean_nearest_neighbour_distances_Å": {"Mo–S": 2.4, "Mo–Se": 2.52}}, "ground_state": {"method": "r²SCAN+rVV10", "program": "dft", "energy_above_hull_meV_per_atom": 1}, "notes_on_the_results": {"notes": ["The bowing is of the gap from zone-boundary point k = (0, 0, 1.5) to near k = (0.33, 0.33, 0), which is 1.42 eV in MoS2 and 1.50 in MoSe2.", "The structure is the supercell's average, in MoS2's symmetry, and the atoms lie up to 0.16 Å from its sites. A learned potential took the relaxation's first steps, and DFT finished it."]}, "run_times": {"this_property": ["r²SCAN+rVV10 single point, 4 runs (3 atoms): from 3 s (196 k-points, spin-polarised) to 9 s (280 k-points) on 4 vCPUs (AMD EPYC), summing to 26 s.", "r²SCAN+rVV10 relaxation, 5 runs (3 atoms): from 4 s to 11 s (both of those: 196 k-points, 8 steps) on 4 vCPUs (AMD EPYC), summing to 31 s.", "r²SCAN+rVV10 relaxation (105 atoms, 2×2×2 k-mesh, 6 steps): 2.2 min on 16 vCPUs (AMD EPYC).", "r²SCAN+rVV10 single point with band energies, 7 runs (3 atoms): from 3 s (196 k-points, bands at 38 k-points) to 6 s (35 k-points, bands at 4 k-points) on 4 vCPUs (AMD EPYC), summing to 33 s.", "r²SCAN+rVV10 single point with band energies (105 atoms, 1 k-point, bands at 10 k-points): 62 s on 16 vCPUs (AMD EPYC).", "The learned potential PET-MAD, first guess at the structure, which DFT may not use (3 atoms): 15 s on 4 vCPUs (AMD EPYC).", "The learned potential PET-MAD, relaxations of the shaken end members, with the choice of their supercell (105 atoms): 40 s on 4 vCPUs (AMD EPYC).", "HSE06 single point with band energies, 4 runs (3 atoms, bands at 4 k-points): from 10 s (35 k-points) to 15 s (256 k-points) on 16 vCPUs (AMD EPYC), summing to 48 s.", "icet and the learned potential PET-MAD, search for a special quasirandom structure, and its relaxation to start DFT from (105 atoms): 45 s on 4 vCPUs (Intel Xeon).", "r²SCAN+rVV10+SOC single point with band energies, 2 runs (3 atoms, 35 k-points, bands at 4 k-points): 6 s each on 4 vCPUs (AMD EPYC).", "HSE06 single point with unfolded bands (105 atoms, 1 k-point, bands at 4 k-points): 36 min on 16 vCPUs (AMD EPYC).", "Together these used 11 vCPU-hours.", "Its runs, timed or not, include those on its pure end members."]}}